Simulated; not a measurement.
{"formula": "EuMgPd", "space_group": "Pnma", "property": "relaxed structure and formation energy", "method": {"name": "r²SCAN", "program": "dft", "known_error": "On alloys and other crystals with few anions or none in our tests, it missed measured formation enthalpies by 0.05 eV per atom and volumes by 1.5% on average. Its competing phases and elements may have used one too. Put on one zero, their energies agreed within 0.13 meV per atom in nine of ten, but about one magnetic run in fifty ended in another state."}, "notes": ["A learned potential took the relaxation's first steps, and DFT finished it. No distortion of lower symmetry was looked for, except any that an order of spins or orbitals brings, so the crystal may be unstable against one.", "The hull is built from a list of measured and predicted phases of these elements, in the same method. Most of those were relaxed by a learned potential and then loosely by DFT, which in a few left the potential's cell as it was.", "In our tests the cohesive energies of 22 transition metals missed by 0.4 eV per atom on average, and a compound carries its elements' errors in proportion.", "The states at the Fermi level are averaged over about 0.1 eV.", "r²SCAN puts Eu's filled 4f levels too high, which narrows the gap of a compound of divalent Eu or closes it, and its volume can be 5% too small.", "r²SCAN can choose the wrong magnetic order in a metal."], "caution": "Some of these results are doubtful; see the notes after them.", "values": {"formation_energy_eV_per_atom": -0.6, "energy_above_hull_meV_per_atom": 0, "cohesive_energy_eV_per_atom": 3.26, "band_gap_eV": 0.0, "states_at_fermi_level_per_eV_per_atom": 0.59, "unenhanced_sommerfeld_coefficient_mJ_per_K2_per_mol_of_atoms": 1.39, "density_g_per_cm3": 6.68, "volume_Å3_per_atom": 23.41, "magnetic_order": "ferromagnetic", "kind_of_order_is_decided_in_this_method": false, "net_moment_μB_per_formula_unit": 7.12, "dimensions_of_bonding": 3, "is_polar": false, "nearest_neighbours_Å": {"Mg–Pd": 2.78, "Eu–Pd": 3.14}, "neighbours": {"Eu": "5 Pd (3 at 3.14 and 2 at 3.18 Å), 6 Mg (3 at 3.40, 2 at 3.45 and 1 at 3.60 Å) and 2 Eu at 3.78 Å", "Mg": "4 Pd (1 at 2.78, 2 at 2.79 and 1 at 2.91 Å), 2 Mg at 3.14 Å and 6 Eu (3 at 3.40, 2 at 3.45 and 1 at 3.60 Å) [distorted cuboctahedron]", "Pd": "4 Mg (1 at 2.78, 2 at 2.79 and 1 at 2.91 Å) and 5 Eu (3 at 3.14 and 2 at 3.18 Å)"}, "lowest_mixture_of_other_formulas": [{"formula": "Eu2MgPd2", "space_group": "Immm", "share_of_atoms": 0.556, "formation_energy_eV_per_atom": -0.644, "structure_is_by_analogy": true}, {"formula": "EuMg2Pd", "space_group": "Cmcm", "share_of_atoms": 0.444, "formation_energy_eV_per_atom": -0.482, "structure_is_by_analogy": true}], "energy_above_that_mixture_meV_per_atom": -28}, "measured": ["Measured at an unlisted temperature: a = 7.538 Å, b = 4.403 Å and c = 8.663 Å (Kraft et al., Intermetallics 11, 111, 2003; COD 1536950). The relaxed volume is 2.3% smaller. In the measured cell, the relaxed fractional coordinates put every atom within 0.05 Å of its measured place.", "Measured: volume 23.96 Å³/atom (diffraction)."], "structure": {"cell": {"a": 7.458, "b": 4.361, "c": 8.638}, "sites": [["Eu", "4c", 0.0336, 0.25, 0.1764], ["Mg", "4c", 0.1352, 0.25, 0.5597], ["Pd", "4c", 0.2703, 0.25, 0.8756]], "relaxed_in": "r²SCAN", "before_relaxation": {"source": "a measured one from the Crystallography Open Database", "space_group": "Pnma", "cell": {"a": 7.538, "b": 4.403, "c": 8.663}, "sites": [["Eu", "4c", 0.0298, 0.25, 0.1771], ["Mg", "4c", 0.1368, 0.25, 0.5623], ["Pd", "4c", 0.2748, 0.25, 0.8782]]}}, "notes_on_the_results": {"notes": ["The formation energy is relative to distorted bcc Eu (antiferromagnetic in r²SCAN), hcp Mg and fcc Pd (ferromagnetic in r²SCAN, unlike the real metal; the moments lower it by about 10 meV per atom).", "Learned potentials relaxed some other structures of this formula and put them higher, and DFT didn't calculate them, so one may still be lower. The nearest is in space group P-62m, and is estimated to lie about 15 meV per atom higher.", "The relaxed crystal is itself among the listed phases, one from the Materials Project, and the Materials Project or the COD lists a sample in its space group.", "The magnetic order is undecided, since the lowest states are too close to rank with confidence."]}, "run_times": {"relaxation_and_ground_state": ["r²SCAN single point (12 atoms, 32 k-points, spin-polarised): 38 s on 4 vCPUs (AMD EPYC).", "r²SCAN single point, 18 runs (spin-polarised): from 13 s (12 atoms, 168 k-points, light settings) to 66 s (24 atoms, 180 k-points) on 16 vCPUs (AMD EPYC), summing to 9.5 min.", "r²SCAN relaxation (12 atoms, 144 k-points, spin-polarised, 4 steps): 24 s on 16 vCPUs (AMD EPYC).", "r²SCAN single point with band energies (12 atoms, 360 k-points, bands at 170 k-points, spin-polarised): 48 s on 16 vCPUs (AMD EPYC).", "Together these used 2.9 vCPU-hours."]}}